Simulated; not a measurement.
{"material": "amorphous Ni₃₄Zr₂₅Ti₂₄P₁₇", "nominal_atomic_percent": {"Ni": 34.0, "P": 17.0, "Ti": 24.0, "Zr": 25.0}, "how_its_cells_were_made": "The learned potential PET-MAD-S 1.6 cooled 6 melts of about 100 atoms (starting temperature 2200 to 2400 K) at 24 to 27 K/ps, with its pressure corrected to DFT's, to 45% of their starting temperature, and then to 300 K in a few ps. VASP, in r²SCAN at one k-point, without spin, then relaxed each glass's atoms and volume at 0 K. So fast a quench leaves more disorder than a real glass has, and the composition may really crystallise or unmix.", "cell": "Number 3 of 6. One cell's values scatter about the glass's.", "atoms_in_the_cell": {"Ni": 33, "P": 16, "Ti": 23, "Zr": 24}, "structure": {"method": "A learned potential's quench, relaxed in r²SCAN by VASP.", "cubic_cell_side_angstrom": 11.374, "positions_angstrom": {"Ni": [[2.0, 9.76, 7.82], [9.68, 3.69, 3.5], [0.37, 7.6, 3.5], [3.26, 0.99, 3.83], [3.33, 10.99, 1.77], [3.59, 8.31, 0.87], [7.05, 9.62, 5.96], [7.7, 8.52, 1.15], [4.48, 1.34, 8.86], [6.41, 10.88, 9.43], [4.76, 7.75, 3.25], [6.57, 10.96, 0.55], [9.95, 0.28, 6.88], [5.68, 5.64, 4.19], [11.21, 4.6, 7.74], [11.0, 2.82, 5.94], [6.25, 8.7, 8.01], [1.95, 2.83, 4.86], [2.48, 6.54, 10.85], [6.86, 6.37, 2.17], [1.35, 2.32, 7.39], [1.41, 6.14, 7.0], [2.97, 8.86, 9.98], [7.76, 2.95, 8.24], [8.77, 0.7, 9.13], [5.14, 8.06, 5.75], [1.77, 4.96, 9.11], [1.48, 0.71, 0.27], [9.76, 7.14, 4.82], [8.11, 5.49, 4.25], [10.24, 0.16, 4.31], [9.32, 4.62, 6.09], [9.23, 3.69, 1.02]], "P": [[4.69, 6.62, 10.52], [7.78, 7.28, 8.96], [8.8, 3.49, 10.21], [2.51, 0.62, 8.21], [5.45, 3.45, 0.81], [11.25, 2.14, 3.9], [0.26, 9.84, 4.15], [10.91, 11.04, 0.65], [2.34, 4.37, 3.18], [5.49, 3.1, 8.27], [1.93, 4.47, 0.01], [3.15, 9.08, 5.95], [6.28, 1.66, 4.63], [5.02, 5.87, 6.3], [11.24, 7.43, 0.52], [11.03, 9.56, 7.42]], "Ti": [[8.87, 1.99, 5.2], [5.44, 1.14, 2.17], [4.37, 3.28, 4.05], [4.16, 4.19, 10.18], [8.68, 10.65, 11.02], [9.29, 7.91, 10.67], [9.45, 9.5, 5.48], [8.8, 5.12, 8.37], [6.13, 8.6, 10.42], [1.39, 6.25, 1.91], [1.41, 9.37, 0.47], [8.67, 9.63, 8.36], [0.9, 8.17, 5.88], [4.12, 1.61, 6.28], [0.33, 3.45, 1.77], [5.43, 9.47, 1.85], [1.04, 0.37, 2.64], [10.18, 7.12, 7.27], [10.23, 2.47, 8.24], [1.7, 2.47, 9.84], [4.46, 10.3, 7.77], [10.5, 1.89, 11.0], [5.96, 5.55, 8.53]], "Zr": [[4.96, 10.61, 4.68], [1.26, 0.19, 5.82], [6.64, 3.83, 6.02], [6.97, 0.59, 7.13], [9.58, 6.03, 2.12], [6.69, 1.9, 10.55], [7.33, 8.13, 3.79], [7.25, 5.52, 11.15], [4.35, 5.71, 1.69], [0.17, 5.12, 4.8], [7.09, 3.67, 2.81], [2.59, 9.15, 3.3], [10.88, 5.09, 10.58], [0.7, 7.78, 9.24], [7.47, 6.93, 6.38], [3.88, 11.11, 10.71], [10.02, 9.26, 2.27], [3.59, 7.26, 8.04], [7.62, 11.02, 3.33], [3.07, 2.48, 1.34], [3.21, 4.11, 7.13], [9.33, 1.31, 2.04], [0.2, 11.15, 9.37], [3.04, 6.43, 4.73]]}}, "density": {"method": "The volume that VASP's r²SCAN gave after the learned potential's quench.", "known_error": "Against 31 measured amorphous metals it was 3% high on average, and its root-mean-square error in a change was 9%.", "g_per_cm3": 6.46}, "resistivity": {"method": "Calculated by the Kubo–Greenwood formula, in r²SCAN without spin, by our plane-wave PAW DFT code, at 500 eV on a shifted 3×3×3 mesh. The formula's delta function is broadened to a half-width of 0.1 eV at 1/e of its height. The conductivity is averaged over the axes. The structure is VASP's relaxed one, with no thermal motion, so the temperature enters only by the Fermi function. Spin–orbit coupling, localisation beyond the cell, and a real sample's impurities, voids and surfaces are left out.", "known_error": "It narrowly missed our bar on 93 measured amorphous metals with under 40% of Mn, Fe and Co. It was about 10% low on average, and the root-mean-square error of the logarithm was 26% (32% among films), against 53% for one constant. By a split made afterwards, the 71 that are based on transition metals give 21% against 28%, with 83% of clearly different pairs in the right order, where our bar is 85%. All ten that measure over 300 µΩ cm came out at 0.4 to 0.7 of that. Only one of the 93 held nitrogen, and none was a boride or phosphide of an early transition metal.", "cautions": ["Some of these results are doubtful; see the notes after them."], "at_300_k_microohm_cm": 194.0, "at_other_broadenings_microohm_cm": {"0.05 eV": 205.0, "0.2 eV": 189.0, "0.4 eV": 184.0}, "notes_on_the_results": {"cautions": ["In this cell, the program found no broadening at which the conductivity is level at 300 K.", "Among the checked alloys that were calculated at 100 to 200 µΩ cm, one constant did as well as this method (22%), so a small difference from another such alloy may not be real."]}}, "density_of_states": {"method": "Our sums over the same levels, in r²SCAN without spin, by our plane-wave PAW DFT code, each broadened by exp(−x²/s²) with s = 0.15 eV, and counting both spins.", "known_error": "It wasn't checked against measurements. A measured Sommerfeld coefficient is larger than the bare one, by the electrons' coupling to vibrations and spins.", "at_the_fermi_level_per_ev_and_atom": 0.77}, "run_times": ["r²SCAN ground state and Kubo–Greenwood sums in our DFT code (96 atoms): 219 s on 16 vCPUs (AMD EPYC)."]}